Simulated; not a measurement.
{"formula": "CsRbCa2Sb2", "space_group": "P4mm", "property": "effective masses", "method": {"name": "r²SCAN+rVV10 without spin–orbit coupling or phonons, as the bare bands' conductivity masses, averaged over each edge's carriers at 300 K", "program": "The DFT code and BoltzTraP2 26.3.1", "known_error": "We have no test on bands as narrow as its holes', whose masses depend strongly on the functional, and whose real carriers often hop as small polarons, while in our tests the electrons' masses of 12 semiconductors were 8% off HSE06's."}, "notes": ["A carrier's mass is the harmonic mean over directions.", "The distance to the next band is the least at one k-point, among the states within 0.1 eV of the edge.", "Spin–orbit coupling on its heavy atoms can change the masses markedly.", "Coordinates of k are in the reciprocal axes of the conventional cell.", "The remaining notes are on the crystal's structure and ground state.", "The gap in r²SCAN+rVV10 is typically 20 to 30% too narrow, by our tests."], "caution": "Some of these results are doubtful; see the notes after them.", "values": {"electron_mass_mₑ": 0.72, "electron_masses_by_direction_mₑ": {"in the ab plane": 1.1, "along c": 0.42}, "electron_density_of_states_mass_mₑ": 0.78, "effective_density_of_conduction_states_at_300_K_per_cm3": 1.7e+19, "conduction_bottom_at": "M", "distance_to_the_next_conduction_band_eV": 0.2, "hole_mass_mₑ": 3.7, "hole_masses_by_direction_mₑ": {"in the ab plane": 3.0, "along c": 6.2}, "hole_density_of_states_mass_mₑ": 9.9, "effective_density_of_valence_states_at_300_K_per_cm3": 7.8e+20, "valence_top_at": "near k = (0.23, 0.23, 0.05)", "distance_to_the_next_valence_band_eV": 0.0}, "structure": {"cell": {"a": 5.386, "c": 8.591}, "sites": [["Cs", "1a", 0, 0, 0], ["Rb", "1b", 0.5, 0.5, 0.2697], ["Ca", "2c", 0.5, 0, 0.6333], ["Sb", "1a", 0, 0, 0.4424], ["Sb", "1b", 0.5, 0.5, 0.8256]], "relaxed_in": "r²SCAN+rVV10", "starting_structure": "a calculated one from the Open Quantum Materials Database"}, "ground_state": {"method": "r²SCAN+rVV10", "program": "dft", "energy_above_hull_meV_per_atom": 4, "magnetic_order": "none"}, "notes_on_the_results": {"notes": ["HSE06 puts the conduction bottom at Γ, so the electrons' masses may differ from these."]}, "run_times": {"this_property": ["r²SCAN+rVV10 single point with band energies, 2 runs (6 atoms, 36 k-points): 10 s (bands at 1 k-point) and 17 s (bands at 32 k-points) on 4 vCPUs (Intel Xeon).", "r²SCAN+rVV10 single point with band energies, 5 runs (6 atoms, 36 k-points): from 9 s (bands at 123 k-points) to 23 s (bands at 320 k-points) on 16 vCPUs (Intel Xeon), summing to 81 s.", "BoltzTraP2, band interpolation and Boltzmann transport (6 atoms, 7 bands, 549 irreducible k-points): 14 s on 4 vCPUs (AMD EPYC).", "Together these used 24 vCPU-minutes."]}}